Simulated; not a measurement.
{"formula": "PrAg2Ge2", "space_group": "I4/mmm", "property": "pair of antisites", "of": {"defect": "Ag and Ge on each other's sites", "charge": 0}, "method": {"name": "r²SCAN supercell, relaxed in a fixed cell", "program": "our DFT code", "known_error": "It wasn't checked against measurement; in our tests larger cells changed it by up to 0.52 eV, and may change it by more where the two atoms aren't neighbours or leave their sites."}, "notes": ["Two nearby atoms of unlike elements, from among Ag, Ge and Pr, were exchanged in a supercell of 50 atoms that repeats every 9.6 Å, and all atoms were relaxed in the fixed cell.", "The remaining notes are on the crystal's structure and ground state.", "Pr is calculated as trivalent, with its 4f electrons held in the core, so their moment and levels are left out. Its PAW file is pslibrary's, regenerated with an added f projector that was set by agreement with VASP."], "structure": {"cell": {"a": 4.312, "c": 11.03}, "sites": [["Pr", "2a", 0, 0, 0], ["Ag", "4d", 0, 0.5, 0.25], ["Ge", "4e", 0, 0, 0.3893]], "relaxed_in": "r²SCAN", "starting_structure": "a calculated one from the Materials Project"}, "values": {"energy_to_exchange_two_nearby_atoms_eV": 1.3}, "ground_state": {"method": "r²SCAN", "program": "our DFT code", "energy_above_hull_meV_per_atom": 0, "magnetic_order_without_4f_moments": "none"}, "notes_on_the_results": {"notes": ["The cheapest pair that stays exchanged is Ag–Ge (2.65 Å), whose exchange takes 1.30 eV.", "The mean distance to the atoms that were nearest to each site goes from 2.65 to 2.62 Å with Ge on Ag's site (3 Ge and 1 Ag) and from 2.61 to 2.65 Å with Ag on Ge's site (2 Ge and 3 Ag, which end at 2.48 to 2.75 Å).", "A learned potential (PET-OMat) gave DFT its first guess, and found no other low minimum by pushing the atoms around this pair, leaving aside any in which it goes back. Ge–Pr (3.28 Å) and Ge–Pr (4.29 Å) don't count, since on relaxing one of the two atoms goes back to its own site. A further pair was relaxed only with that potential, which puts Ag–Pr (3.50 Å) higher, though it can misrank them."]}, "run_times": {"this_property": ["The learned potential PET-OMat, relaxations of a supercell with an antisite pair, 2 runs (50 atoms): 45 s (1 defect position) and 60 s (3 defect positions) on 16 vCPUs (AMD EPYC).", "Our DFT code, r²SCAN relaxation in a fixed cell, 5 runs (50 atoms, 18 k-points): from 67 s (4 steps) to 9.7 min (30 steps) on 16 vCPUs (Intel Xeon), summing to 23 min.", "Our DFT code, r²SCAN single point, 10 runs: from 33 s (5 atoms, 1,440 k-points) to 4.1 min (50 atoms, 18 k-points, spin-polarised) on 16 vCPUs, summing to 21 min.", "Our DFT code, r²SCAN single point (5 atoms, 180 k-points): 14 s on 4 vCPUs (Intel Xeon).", "Together these used 12 vCPU-hours.", "Its runs, timed or not, include those on the perfect crystal."]}}